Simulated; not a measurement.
{"fragment": "F2", "formula": "F2", "face": "Rh(100)", "about": "Part of a network of reactions for the thermal atomic layer deposition of Rh on itself. The slab was cut from the crystal at rev-vdW-DF2's lattice (a = 3.811 Å), and is 7.6 Å thick, with its lowest 60% of atoms held. In rev-vdW-DF2 its surface energy is 14% above that of the lowest face that was tried, (111). In rev-vdW-DF2's tests of this slab with Cl, CO and an adatom, a finer k-mesh than the energies' moved an energy of adsorption by up to 0.01 eV (0.6%), a wider cell (where the site was the same) by 0.007 eV (0.4%), and more held layers by 0.02 eV (1.1%), where the percentages are of those energies' mean size.", "method": "Plane-wave PAW DFT. rev-vdW-DF2 made the structures and vibrations, from starts that learned potentials proposed, and r²SCAN+rVV10, optB88-vdW and RPBE are single points on those structures. optB88-vdW is close kin to rev-vdW-DF2, so their agreement shows little, and RPBE has no dispersion, so it binds large fragments too weakly. A star marks what is adsorbed. Each fragment is alone in its cell on a clean face, where a film that grows is crowded and rough. Energies are electronic, with no zero-point energy unless they say so. The slab is Rh80, with its lowest 48 atoms held, in a cell of 1.16 nm² by 25 Å, with a dipole correction. Its k-mesh is 2×2 shifted for structures and 3×3 for energies, which are extrapolated from a Gaussian smearing of 0.2 eV. Each energy had a search for lower electronic states. rev-vdW-DF2's also tested for a magnet, and the other methods have spin only where it found one. Free molecules and solids were relaxed in rev-vdW-DF2 too, in cells and meshes of their own, and each method has one cutoff for them and the slab. Atoms count as bonded within 1.22 times the sum of their covalent radii plus 0.1 Å, and hollows of different stacking aren't told apart. Wavenumbers are with the slab held still, so by the reduced mass the stretch of a bond to one of its atoms is too low, by up to about half where that atom is much the lighter.", "search": "The learned potential PET-MAD relaxed 40 starts, which were made by docking it at random sites. Another learned potential relaxed 48 more starts. DFT relaxed 4 of the proposed structures.", "known_errors": ["Against 9 binding energies of H, O and small molecules on Ru, Rh and Ir, derived from measurements, the mean absolute error was 0.33 eV (29% of the mean size) in rev-vdW-DF2, 0.49 (43%) in r²SCAN+rVV10, 0.33 (29%) in optB88-vdW and 0.29 (25%) in RPBE. In rev-vdW-DF2, all of them were too strong. RPBE's error is mostly that of NH₃ and two alkanes, which it binds too weakly or not at all. In rev-vdW-DF2, 7 differences between them of over 0.2 eV (0.61 on average) were 25% off, and 100% had the right sign. So rev-vdW-DF2 missed our pass mark (0.2 eV and 25%, with differences under 50% off and 85% right in sign). Trends between faces are barely tested. No measured case had a halogen, a precursor or a large ligand, or was on Mo or a compound.", "A random 75 early fragments were searched again, about three times as hard and from another seed. In rev-vdW-DF2 that found a state over 0.1 eV lower (3% of a mean formation energy) in 6 of them, by at most 0.8 eV. The larger ones among them had had about 50 to 65 starts on PET-MAD, where later ones have 112."], "first_starts_that_became_something_else_on_PET-MAD": {"2 F*": 40}, "outcome": "No minimum was found in which it stays whole. In rev-vdW-DF2 the lowest of its starts relaxed to 2 F*.", "run_times": ["a search for a fragment's poses with the learned potential PET-MAD (82 atoms): 191 s on 16 vCPUs (Intel Xeon).", "relaxations with a learned potential, and not DFT (82 atoms): 3 s on one shared H100.", "rev-vdW-DF2 relaxation of a slab, 5 runs (80 to 82 atoms): 67 to 418 s each on 16 vCPUs (AMD EPYC, Intel Xeon).", "rev-vdW-DF2 single point on a slab, with a search for lower electronic states, 2 runs (80 atoms): 36 to 509 s each on 16 vCPUs (AMD EPYC).", "r²SCAN+rVV10 single point on a slab, with a search for lower electronic states (80 atoms): 157 s on 16 vCPUs (AMD EPYC).", "optB88-vdW single point on a slab, with a search for lower electronic states (80 atoms): 129 s on 16 vCPUs (Intel Xeon).", "RPBE single point on a slab, with a search for lower electronic states (80 atoms): 153 s on 16 vCPUs (Intel Xeon)."]}